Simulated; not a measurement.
{"formula": "Ba3Hf2O7", "space_group": "I4/mmm", "property": "Raman spectrum", "method": {"name": "harmonic modes at Γ, from force constants, Born charges and Raman tensors by perturbation theory in r²SCAN, with Placzek's formula for a powder's areas at 532 nm and 300 K, off resonance", "program": "The DFT code, with our own scripts for the modes, their symmetries and their areas", "known_error": "In our tests on 40 insulators, half of 110 measured Raman lines were met within 1.4%, and nine in ten within 7%; the line of largest area was the one that is measured strongest in 8 of 10 crystals (whose spectra we took from memory), and no efficiency was set against a measured one."}, "notes": ["Strongest means of largest area. Widths aren't calculated, and a narrow line may stand taller.", "Only a few kinds of bond are examined in naming a mode's motion, so it may also stretch others.", "The values leave out spin–orbit coupling.", "The remaining notes are on the crystal's structure and ground state.", "The gap in r²SCAN is typically 20 to 30% too narrow, by our tests."], "caution": "Some of these results are doubtful; see the notes after them.", "values": {"lines_allowed_by_symmetry": 10, "strongest_line_cm-1": 202, "strongest_line_percent_of_area": 24, "strongest_line_efficiency_1e-9_per_cm_per_sr": 25, "total_efficiency_1e-9_per_cm_per_sr": 100, "lines": [{"frequency_cm-1": 64, "symmetry": "Eg", "area_percent_of_strongest": 2, "kinetic_energy_and_motion": "Ba 56%, Hf 38%"}, {"frequency_cm-1": 109, "symmetry": "Eg", "area_percent_of_strongest": 59, "kinetic_energy_and_motion": "Hf 43%, Ba 42%"}, {"frequency_cm-1": 131, "symmetry": "A1g", "area_percent_of_strongest": 76, "kinetic_energy_and_motion": "Ba 68%, Hf 24%"}, {"frequency_cm-1": 154, "symmetry": "A1g", "area_percent_of_strongest": 46, "kinetic_energy_and_motion": "Hf 62%, Ba 31%"}, {"frequency_cm-1": 202, "symmetry": "Eg", "area_percent_of_strongest": 100, "kinetic_energy_and_motion": "O 85%"}, {"frequency_cm-1": 229, "symmetry": "Eg", "area_percent_of_strongest": "<1", "kinetic_energy_and_motion": "O 96%"}, {"frequency_cm-1": 262, "symmetry": "B1g", "area_percent_of_strongest": 7, "kinetic_energy_and_motion": "O 100%"}, {"frequency_cm-1": 409, "symmetry": "A1g", "area_percent_of_strongest": 42, "kinetic_energy_and_motion": "O 91%"}, {"frequency_cm-1": 519, "symmetry": "Eg", "area_percent_of_strongest": "<1", "kinetic_energy_and_motion": "O 99%; stretches Hf–O"}, {"frequency_cm-1": 548, "symmetry": "A1g", "area_percent_of_strongest": 86, "kinetic_energy_and_motion": "O 94%; stretches Hf–O"}], "optical_modes_by_where_symmetry_allows_them": {"Raman": "4A1g + B1g + 5Eg", "infrared": "5A2u + 6Eu", "neither Raman nor infrared": "B2u"}, "mean_electronic_permittivity": 4.16}, "structure": {"cell": {"a": 4.174, "c": 21.815}, "sites": [["Ba", "2a", 0, 0, 0], ["Ba", "4e", 0, 0, 0.1861], ["Hf", "4e", 0, 0, 0.4032], ["O", "2b", 0, 0, 0.5], ["O", "4e", 0, 0, 0.3078], ["O", "8g", 0, 0.5, 0.0958]], "relaxed_in": "r²SCAN", "starting_structure": "a calculated one from the Materials Project"}, "ground_state": {"method": "r²SCAN", "program": "dft", "energy_above_hull_meV_per_atom": 0, "magnetic_order": "none"}, "notes_on_the_results": {"notes": ["The line at 548 cm⁻¹ is 86% as strong as the strongest, so a small error could make them change places.", "For the three strongest lines, the sites with at least 15% of the kinetic energy are: O2 (74%) in the Eg line at 202 cm⁻¹; O2 (90%) in the A1g line at 548 cm⁻¹; Ba2 (68%) and Hf (24%) in the A1g line at 131 cm⁻¹. An element's sites are numbered in the structure's order.", "A separate calculation of its harmonic spectrum, by frozen waves, found no imaginary mode at its own wavevectors."]}, "run_times": {"this_property": ["r²SCAN DFPT Γ-point phonons, permittivity and Born charges with their ground state (12 atoms, 64 k-points, further k-points of its own for the field's response): 27 s on 16 vCPUs (Intel Xeon).", "r²SCAN DFPT Raman tensors and χ⁽²⁾ with their ground state (12 atoms, 4×4×4 k-mesh, 7×7×7 k-mesh for the density and further k-points of its own for the field's response): 59 s on 16 vCPUs (AMD EPYC).", "Together these used 23 vCPU-minutes."]}}